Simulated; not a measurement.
{"material": "amorphous SiO₂/largely crystalline HfO₂ with an oxide layer of 50% Ga and 50% Mo", "family": "dipole layers between amorphous silica and largely crystalline hafnia", "design": {"dopant": "Ga", "codopant": "Mo", "share": 50}, "added_cations_1e14_per_cm2": {"Ga": 3.63, "Mo": 3.63}, "method": "Learned potentials made this structure. NEP89 quenched the two films, and PET-MAD relaxed them, and then, with every mass set to 25 u, melted the middle of the stack at 5000 K, held it at 3200 K for 4.5 ps, cooled it to 1400 K in 9 ps and then to 100 K, and relaxed it. r²SCAN at 500 eV (PAW, Γ point, dipole correction) then relaxed it for up to 12 steps, towards 0.12 eV/Å. Atoms tagged 0 stayed where the potentials put them, and those tagged 2 moved as one body. The undoped stacks' and crystalline oxides' values were calculated beforehand in the DFT code, with the same PAW files. A threshold shift is the vacuum step of a blank, which is the same stack with a layer of HfO₂, less this stack's.", "check_against_measurements": "This method missed its check: for six elements, differences between mean shifts were 0.32 V off, where 0.25 was allowed and predicting no change gives 0.44. That supports a large change's direction, and not its size. The other quantities are unchecked. No measured shift was compared for Ga. No measured shift was compared for Mo.", "limits": "There is no silicon channel, gate metal or fixed charge, and the layer was put at the interface by hand. The potentials have no explicit long-range electrostatics. PET-MAD's energies favour large dipoles more than r²SCAN's do, so it probably exaggerates differences between layers. The slab's free faces can set its gap. The melt's height is fixed by an assumed volume for each oxide, which the added thickness mostly repeats.", "note": "This is one small glass. Its step scatters from glass to glass by 0.6 to 1.2 V, depending on the layer, so only the mean of many is a prediction. A state's shares are as the DFT code divides it among the atoms, and another division would give other shares.", "zero_of_the_shifts": "The blank only adds HfO₂ to HfO₂, which should shift nothing, yet its vacuum step lies 0.26 ± 0.05 V from that of the stack with no layer, for an unknown cause. So the zero of these shifts is unsure by about that much, and those from the blank were mostly more negative than the measured ones.", "threshold_shift_of_all_cells_V": {"mean": -0.004, "standard_error": 0.075, "cells": 128, "mean_from_the_stack_with_no_layer": 0.261}, "r2SCAN": {"vacuum_step_hafnia_less_silica_eV": -1.669, "slab_gap_eV": 2.97, "highest_filled_state_shares": {"O": 0.95, "Si": 0.01, "Hf": 0.03, "Mo": 0.0, "Ga": 0.01}, "lowest_empty_state_shares": {"O": 0.36, "Si": 0.01, "Hf": 0.01, "Mo": 0.6, "Ga": 0.02}, "threshold_shift_V": 0.251, "largest_force_left_eV_per_angstrom": 0.062, "dopants": {"Ga": {"effective_coordination_number": 4.11, "oxygen_bond_angstrom": 1.87, "share_of_its_oxygens_on_Si": 0.44, "share_of_its_oxygens_on_Hf": 0.38}, "Mo": {"effective_coordination_number": 4.19, "oxygen_bond_angstrom": 1.8, "share_of_its_oxygens_on_Si": 0.29, "share_of_its_oxygens_on_Hf": 0.18}}, "Si_O_Si_bridges": 41, "oxygens_on_one_Si": 14, "O_O_bonds": 0}, "structure_from_the_learned_potentials": {"cell_angstrom": [10.5, 10.5, 30.0], "elements": "O O O O O O Si O O O O O Si Si O O Si O O Si O O Si Si O O O Si O Si Si O O O O O Si O O O Si O O Si Si Si O Si Si Si Si Si O O Si Si O O O O O Si O O Si O O O O O O O Hf O Hf Hf O Hf Hf Hf O Hf O O O O O O O Hf Hf O Hf Hf O O O O Hf O O O Hf O O O O Hf O O O O O Hf O O O Hf Hf Hf O Hf O O O Hf Hf O O O O O O O O O O Hf Hf O O O Hf O Mo O O O O Mo O O Mo Ga O O O O O O O Ga O Mo O O Ga O O Ga", "tags": "11011101000011110100001111110101011001101010001011111001111110011000000121112121222212212121211121221121211211122111211112222122112212222121112211111111111111111111111111", "positions_angstrom": [[8.864, 3.864, 10.977], [2.282, 5.445, 12.867], [5.738, 10.232, 6.465], [7.812, 6.781, 13.139], [0.417, 2.908, 12.278], [4.487, 1.441, 10.655], [6.43, 6.566, 7.693], [8.93, 7.698, 10.954], [1.25, 0.537, 7.578], [0.655, 1.933, 5.458], [3.642, 8.702, 6.903], [6.142, 5.999, 9.215], [3.042, 3.69, 17.258], [5.224, 6.918, 10.221], [10.048, 1.346, 9.264], [2.383, 5.191, 17.032], [0.728, 7.141, 8.094], [2.2, 1.829, 9.645], [9.621, 7.134, 5.548], [8.644, 1.46, 8.432], [10.139, 5.967, 7.852], [3.02, 0.403, 5.785], [8.39, 9.114, 16.942], [9.039, 1.21, 15.316], [8.231, 1.384, 11.816], [6.327, 3.125, 11.447], [0.74, 8.459, 11.875], [9.966, 4.224, 12.091], [0.461, 9.756, 5.352], [7.664, 7.919, 11.975], [0.999, 1.764, 8.615], [4.414, 6.233, 11.467], [2.16, 6.698, 7.442], [0.825, 7.249, 9.694], [10.118, 1.001, 14.124], [4.944, 6.432, 6.979], [1.363, 0.512, 5.962], [7.65, 2.353, 9.33], [7.674, 0.958, 14.46], [7.773, 0.113, 8.206], [3.382, 0.706, 9.786], [8.379, 9.39, 6.036], [3.512, 1.714, 19.078], [7.14, 9.61, 7.093], [4.124, 10.233, 6.842], [3.674, 7.267, 7.614], [4.2, 2.906, 12.911], [10.28, 2.947, 6.442], [10.482, 7.245, 11.078], [7.412, 0.477, 12.917], [2.008, 9.48, 11.932], [7.779, 2.674, 10.905], [1.721, 2.411, 14.453], [0.056, 8.493, 7.499], [9.87, 8.713, 6.046], [5.178, 2.091, 11.957], [1.604, 0.426, 12.577], [0.027, 5.715, 11.695], [9.6, 8.067, 16.802], [7.708, 9.405, 12.655], [1.727, 4.4, 20.289], [9.252, 5.818, 6.495], [8.962, 2.128, 6.98], [6.29, 7.865, 11.038], [0.844, 1.691, 13.322], [9.746, 4.379, 5.852], [3.961, 7.389, 9.209], [6.796, 8.162, 7.756], [7.65, 5.815, 6.901], [4.055, 0.388, 8.336], [0.745, 3.134, 7.758], [2.741, 9.886, 10.517], [5.198, 6.742, 23.117], [8.732, 1.811, 21.008], [5.012, 0.352, 19.458], [8.61, 5.628, 19.298], [5.198, 2.858, 24.591], [6.9, 8.358, 20.419], [3.448, 4.154, 24.221], [1.658, 0.828, 18.973], [1.698, 2.859, 24.593], [6.949, 9.405, 24.218], [10.448, 0.376, 22.832], [6.948, 2.905, 22.636], [7.623, 5.733, 15.669], [5.201, 8.11, 24.588], [5.198, 0.051, 24.643], [1.656, 2.825, 17.477], [3.446, 2.904, 22.636], [1.551, 6.044, 18.887], [3.448, 9.405, 24.218], [8.58, 9.58, 20.913], [6.946, 4.154, 24.221], [10.493, 3.216, 20.467], [6.917, 1.298, 19.25], [4.161, 8.483, 16.179], [3.448, 0.377, 22.829], [3.938, 4.05, 18.596], [8.696, 6.741, 23.119], [10.452, 8.155, 22.632], [0.235, 9.894, 19.444], [8.02, 9.294, 18.536], [10.448, 9.402, 24.22], [1.653, 1.831, 20.895], [3.449, 5.627, 22.831], [3.978, 3.239, 16.053], [5.183, 4.261, 20.769], [1.698, 6.741, 23.116], [10.304, 1.842, 18.983], [2.18, 7.0, 14.902], [5.362, 6.938, 20.936], [8.699, 8.11, 24.589], [8.698, 0.051, 24.648], [6.924, 2.988, 20.512], [3.455, 6.617, 19.276], [5.149, 1.784, 21.002], [10.449, 2.902, 22.639], [8.828, 0.468, 19.446], [10.26, 8.313, 20.574], [3.474, 3.159, 20.502], [10.248, 6.925, 19.138], [5.199, 1.491, 23.118], [3.449, 8.154, 22.634], [1.698, 5.3, 24.644], [5.198, 5.301, 24.645], [5.302, 5.582, 19.185], [1.698, 1.491, 23.12], [8.7, 2.86, 24.593], [5.335, 8.77, 18.849], [8.769, 4.295, 20.767], [8.694, 5.3, 24.647], [6.947, 5.627, 22.831], [1.655, 7.389, 20.854], [6.952, 8.155, 22.633], [1.698, 8.109, 24.587], [6.951, 0.379, 22.83], [1.699, 0.05, 24.646], [3.669, 8.212, 20.518], [10.447, 4.155, 24.222], [2.992, 9.88, 19.715], [5.34, 9.593, 21.04], [8.569, 6.993, 20.95], [8.7, 1.492, 23.122], [10.446, 5.627, 22.833], [3.797, 10.25, 16.266], [9.116, 4.356, 13.5], [5.846, 0.802, 12.693], [6.992, 6.854, 18.858], [6.994, 4.309, 18.947], [8.886, 5.855, 14.563], [4.477, 6.213, 14.381], [9.272, 2.573, 16.125], [3.442, 6.636, 13.009], [5.834, 7.885, 17.277], [8.986, 0.081, 16.531], [3.886, 0.59, 14.736], [3.101, 8.498, 12.728], [10.237, 4.5, 18.54], [2.308, 0.149, 17.129], [1.6, 7.53, 17.373], [5.058, 0.401, 17.278], [3.518, 6.47, 16.104], [10.233, 5.228, 15.776], [0.727, 7.872, 15.767], [7.053, 8.636, 16.199], [1.13, 9.434, 15.298], [3.504, 2.485, 14.48], [5.026, 6.234, 17.165], [10.008, 7.359, 14.389], [0.018, 3.677, 16.823]]}, "structure_after_r2SCAN": {"cell_angstrom": [10.5, 10.5, 30.0], "elements": "O O O O O O Si O O O O O Si Si O O Si O O Si O O Si Si O O O Si O Si Si O O O O O Si O O O Si O O Si Si Si O Si Si Si Si Si O O Si Si O O O O O Si O O Si O O O O O O O Hf O Hf Hf O Hf Hf Hf O Hf O O O O O O O Hf Hf O Hf Hf O O O O Hf O O O Hf O O O O Hf O O O O O Hf O O O Hf Hf Hf O Hf O O O Hf Hf O O O O O O O O O O Hf Hf O O O Hf O Mo O O O O Mo O O Mo Ga O O O O O O O Ga O Mo O O Ga O O Ga", "tags": "11011101000011110100001111110101011001101010001011111001111110011000000121112121222212212121211121221121211211122111211112222122112212222121112211111111111111111111111111", "positions_angstrom": [[8.848, 4.06, 10.866], [2.254, 5.673, 12.723], [5.738, 10.232, 6.465], [7.783, 7.027, 13.031], [0.384, 3.126, 12.189], [4.525, 1.582, 10.58], [6.43, 6.566, 7.693], [8.939, 7.953, 10.871], [1.25, 0.537, 7.578], [0.655, 1.933, 5.458], [3.642, 8.702, 6.903], [6.142, 5.999, 9.215], [3.062, 4.082, 17.112], [5.259, 6.992, 10.184], [10.048, 1.344, 9.267], [2.405, 5.584, 16.906], [0.728, 7.141, 8.094], [2.214, 1.897, 9.616], [9.621, 7.134, 5.548], [8.644, 1.46, 8.432], [10.139, 5.967, 7.852], [3.02, 0.403, 5.785], [8.409, 9.477, 16.811], [9.054, 1.542, 15.232], [8.241, 1.61, 11.78], [6.327, 3.331, 11.324], [0.742, 8.662, 11.807], [9.909, 4.422, 12.021], [0.461, 9.756, 5.352], [7.651, 8.163, 11.858], [0.999, 1.764, 8.615], [4.509, 6.375, 11.49], [2.16, 6.698, 7.442], [0.834, 7.31, 9.685], [10.137, 1.255, 14.066], [4.944, 6.432, 6.979], [1.363, 0.512, 5.962], [7.662, 2.415, 9.277], [7.696, 1.2, 14.398], [7.773, 0.113, 8.206], [3.414, 0.803, 9.76], [8.379, 9.39, 6.036], [3.51, 2.145, 18.887], [7.14, 9.61, 7.093], [4.124, 10.233, 6.842], [3.674, 7.267, 7.614], [4.178, 3.175, 12.75], [10.28, 2.947, 6.442], [10.469, 7.443, 11.042], [7.403, 0.713, 12.865], [2.009, 9.67, 11.903], [7.78, 2.853, 10.818], [1.72, 2.691, 14.336], [0.056, 8.493, 7.499], [9.87, 8.713, 6.046], [5.176, 2.315, 11.856], [1.599, 0.638, 12.504], [-0.063, 5.938, 11.712], [9.583, 8.421, 16.574], [7.657, 9.638, 12.559], [1.734, 4.833, 20.112], [9.252, 5.818, 6.495], [8.962, 2.128, 6.98], [6.308, 8.036, 10.9], [0.849, 1.924, 13.232], [9.746, 4.379, 5.852], [3.961, 7.389, 9.209], [6.796, 8.162, 7.756], [7.65, 5.815, 6.901], [4.055, 0.388, 8.336], [0.745, 3.134, 7.758], [2.775, 10.003, 10.502], [5.201, 7.22, 22.926], [8.736, 2.259, 20.804], [5.006, 0.789, 19.256], [8.612, 6.064, 19.125], [5.2, 3.336, 24.399], [6.913, 8.812, 20.237], [3.451, 4.632, 24.029], [1.653, 1.268, 18.772], [1.701, 3.336, 24.401], [6.952, 9.883, 24.027], [10.451, 0.853, 22.641], [6.951, 3.382, 22.445], [7.669, 6.044, 15.576], [5.204, 8.588, 24.397], [5.201, 0.528, 24.451], [1.672, 3.224, 17.341], [3.449, 3.381, 22.444], [1.553, 6.484, 18.73], [3.451, 9.882, 24.027], [8.583, 10.052, 20.747], [6.949, 4.632, 24.029], [10.49, 3.656, 20.277], [6.916, 1.716, 19.044], [4.122, 8.814, 16.029], [3.451, 0.854, 22.637], [3.972, 4.46, 18.435], [8.699, 7.218, 22.927], [10.454, 8.632, 22.44], [0.241, 10.342, 19.272], [8.074, 9.627, 18.417], [10.451, 9.88, 24.028], [1.654, 2.28, 20.708], [3.452, 6.104, 22.64], [3.974, 3.613, 15.896], [5.186, 4.704, 20.614], [1.701, 7.218, 22.925], [10.293, 2.285, 18.792], [2.178, 7.231, 14.757], [5.366, 7.393, 20.756], [8.702, 8.587, 24.398], [8.701, 0.529, 24.456], [6.924, 3.418, 20.318], [3.463, 7.061, 19.095], [5.151, 2.227, 20.803], [10.452, 3.38, 22.447], [8.827, 0.901, 19.238], [10.249, 8.77, 20.382], [3.479, 3.596, 20.32], [10.244, 7.353, 18.979], [5.202, 1.969, 22.926], [3.452, 8.631, 22.442], [1.701, 5.778, 24.452], [5.201, 5.778, 24.454], [5.307, 6.016, 19.034], [1.701, 1.968, 22.928], [8.702, 3.337, 24.402], [5.347, 9.204, 18.671], [8.776, 4.748, 20.597], [8.697, 5.778, 24.455], [6.95, 6.104, 22.639], [1.656, 7.851, 20.661], [6.955, 8.632, 22.441], [1.701, 8.586, 24.396], [6.954, 0.856, 22.639], [1.702, 0.527, 24.454], [3.674, 8.667, 20.325], [10.45, 4.632, 24.031], [2.998, 10.317, 19.504], [5.338, 10.047, 20.846], [8.562, 7.45, 20.769], [8.703, 1.969, 22.93], [10.449, 6.104, 22.641], [3.71, 10.585, 16.086], [9.024, 4.551, 13.415], [5.844, 1.076, 12.668], [6.992, 7.276, 18.69], [7.0, 4.732, 18.783], [8.873, 6.118, 14.407], [4.467, 6.386, 14.316], [9.285, 2.94, 15.975], [3.441, 6.828, 12.94], [5.828, 8.298, 17.109], [9.012, 0.479, 16.512], [3.84, 0.913, 14.561], [3.104, 8.686, 12.691], [10.235, 4.924, 18.363], [2.222, 0.526, 16.934], [1.553, 7.893, 17.186], [4.96, 0.778, 17.081], [3.55, 6.824, 15.97], [10.289, 5.56, 15.581], [0.72, 8.148, 15.548], [7.049, 9.081, 16.062], [1.194, 9.685, 15.047], [3.496, 2.826, 14.343], [5.067, 6.627, 17.02], [10.016, 7.625, 14.181], [0.027, 4.053, 16.677]]}, "run_times": ["melt and quench of 2 cells with the learned potential PET-MAD, 64 runs (170 atoms): 2,516 to 6,238 s each on 4 vCPUs (AMD EPYC, Intel Xeon).", "r²SCAN relaxation, 128 runs (170 atoms): 104 to 777 s each on 16 vCPUs (AMD EPYC, Intel Xeon).", "HSE06 single point, 4 runs (170 atoms): 717 to 987 s each on 16 vCPUs (AMD EPYC, Intel Xeon)."]}